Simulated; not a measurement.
{"formula": "RbSrCdBr5", "space_group": "C2/c", "property": "electric field gradients and quadrupole couplings", "method": {"name": "r²SCAN+rVV10", "program": "dft", "known_error": "In our tests on 74 crystals, 83 quadrupole couplings of various elements lay typically 10% from the measured ones, and within 25% four times in five, though small ones can be far off."}, "notes": ["The gradients are for atoms at rest. Vzz is the tensor's principal value of largest size. A coupling is the size of eQVzz/h, for the isotope's tabulated quadrupole moment Q (Stone, IAEA, INDC(NDS)-0833, 2021). A site's number counts its element's sites in the structure's order.", "The remaining notes are on the crystal's structure and ground state.", "The gap of a halide in r²SCAN+rVV10 is typically 25 to 35% too narrow, by our tests."], "structure": {"cell": {"a": 9.601, "b": 13.049, "c": 10.466, "beta": 112.29}, "sites": [["Rb", "4e", 0, 0.3541, 0.25], ["Sr", "4a", 0, 0, 0], ["Cd", "4e", 0, 0.6816, 0.25], ["Br", "4e", 0, 0.0994, 0.25], ["Br", "8f", 0.1302, 0.2099, 0.6191], ["Br", "8f", 0.1748, 0.4344, 0.9528]], "relaxed_in": "r²SCAN+rVV10", "starting_structure": "a calculated one from the Alexandria database"}, "values": {"sites": {"Rb": {"Vzz_1e21_V_per_m2": 3.84, "asymmetry": 0.15, "isotope": "87Rb", "quadrupole_coupling_size_MHz": 12.4, "highest_NQR_line_MHz": 6.22}, "Sr": {"Vzz_1e21_V_per_m2": -5.54, "asymmetry": 0.05, "isotope": "87Sr", "quadrupole_coupling_size_MHz": 40.9, "highest_NQR_line_MHz": 6.81}, "Cd": {"Vzz_1e21_V_per_m2": -3.59, "asymmetry": 0.76}, "Br1": {"Vzz_1e21_V_per_m2": -4.33, "asymmetry": 0.67, "Vzz_axis": "at 82° to its shortest bond (to Sr)", "isotope": "79Br", "quadrupole_coupling_size_MHz": 32.3, "highest_NQR_line_MHz": 17.3}, "Br2": {"Vzz_1e21_V_per_m2": 21.1, "asymmetry": 0.19, "Vzz_axis": "towards a neighbouring Cd", "isotope": "79Br", "quadrupole_coupling_size_MHz": 158, "highest_NQR_line_MHz": 79.4}, "Br3": {"Vzz_1e21_V_per_m2": 20.3, "asymmetry": 0.15, "Vzz_axis": "towards a neighbouring Cd", "isotope": "79Br", "quadrupole_coupling_size_MHz": 152, "highest_NQR_line_MHz": 76.0}}}, "ground_state": {"method": "r²SCAN+rVV10", "program": "dft", "energy_above_hull_meV_per_atom": 80, "magnetic_order": "none"}, "notes_on_the_results": {"notes": ["By Löwdin's projections, Br1's p orbital along the axis of Vzz holds 1.87 electrons, and the two across it 1.83 each on average; Br2's p orbital along the axis of Vzz holds 1.78 electrons, and the two across it 1.91 each on average; Br3's p orbital along the axis of Vzz holds 1.78 electrons, and the two across it 1.91 each on average. These counts move charge from anions to cations, so they compare only between sites with like neighbours, and to about 0.03 electron. In our tests an imbalance of under 0.2 electron followed the gradient poorly."]}, "run_times": {"this_property": ["r²SCAN+rVV10 single point with electric field gradients (16 atoms, 84 k-points): 16 s on 16 vCPUs (Intel Xeon).", "r²SCAN+rVV10 single point (16 atoms, 84 k-points): 8 s on 16 vCPUs (AMD EPYC).", "Together these used 6.4 vCPU-minutes."]}}